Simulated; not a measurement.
{"material": "amorphous SiO₂/largely crystalline HfO₂ with an oxide layer of 75% B and 25% Ba", "family": "dipole layers between amorphous silica and largely crystalline hafnia", "design": {"dopant": "B", "codopant": "Ba", "share": 25}, "added_cations_1e14_per_cm2": {"B": 5.44, "Ba": 1.81}, "method": "Learned potentials made this structure. NEP89 quenched the two films, and PET-MAD relaxed them, and then, with every mass set to 25 u, melted the middle of the stack at 5000 K, held it at 3200 K for 4.5 ps, cooled it to 1400 K in 9 ps and then to 100 K, and relaxed it. r²SCAN at 500 eV (PAW, Γ point, dipole correction) then relaxed it for up to 12 steps, towards 0.12 eV/Å. Atoms tagged 0 stayed where the potentials put them, and those tagged 2 moved as one body. The undoped stacks' and crystalline oxides' values were calculated beforehand in the DFT code, with the same PAW files. A threshold shift is the vacuum step of a blank, which is the same stack with a layer of HfO₂, less this stack's.", "check_against_measurements": "This method missed its check: for six elements, differences between mean shifts were 0.32 V off, where 0.25 was allowed and predicting no change gives 0.44. That supports a large change's direction, and not its size. The other quantities are unchecked. No measured shift was compared for B. No measured shift was compared for Ba.", "limits": "There is no silicon channel, gate metal or fixed charge, and the layer was put at the interface by hand. The potentials have no explicit long-range electrostatics. PET-MAD's energies favour large dipoles more than r²SCAN's do, so it probably exaggerates differences between layers. The slab's free faces can set its gap. The melt's height is fixed by an assumed volume for each oxide, which the added thickness mostly repeats.", "note": "This is one small glass. Its step scatters from glass to glass by 0.6 to 1.2 V, depending on the layer, so only the mean of many is a prediction. A state's shares are as the DFT code divides it among the atoms, and another division would give other shares.", "zero_of_the_shifts": "The blank only adds HfO₂ to HfO₂, which should shift nothing, yet its vacuum step lies 0.26 ± 0.05 V from that of the stack with no layer, for an unknown cause. So the zero of these shifts is unsure by about that much, and those from the blank were mostly more negative than the measured ones.", "threshold_shift_of_all_cells_V": {"mean": -0.662, "standard_error": 0.083, "cells": 128, "mean_from_the_stack_with_no_layer": -0.397}, "r2SCAN": {"vacuum_step_hafnia_less_silica_eV": -1.421, "slab_gap_eV": 3.448, "highest_filled_state_shares": {"Si": 0.04, "O": 0.93, "Hf": 0.0, "B": 0.0, "Ba": 0.03}, "lowest_empty_state_shares": {"Si": 0.0, "O": 0.38, "Hf": 0.62, "B": 0.0, "Ba": 0.0}, "threshold_shift_V": 0.261, "largest_force_left_eV_per_angstrom": 0.085, "dopants": {"B": {"effective_coordination_number": 3.14, "oxygen_bond_angstrom": 1.387, "share_of_its_oxygens_on_Si": 0.24, "share_of_its_oxygens_on_Hf": 0.65}, "Ba": {"effective_coordination_number": 5.09, "oxygen_bond_angstrom": 2.651, "share_of_its_oxygens_on_Si": 0.33, "share_of_its_oxygens_on_Hf": 0.67}}, "Si_O_Si_bridges": 44, "oxygens_on_one_Si": 8, "O_O_bonds": 0}, "structure_from_the_learned_potentials": {"cell_angstrom": [10.5, 10.5, 29.0], "elements": "Si Si O O Si O Si O Si Si O O O O O O Si O O Si O O Si O O O O O Si O O O O Si O O Si Si O O Si O Si Si O O Si Si O O O O O O Si O O O O O O O Si O O Si O Si Si O O Si O O O O O O Hf O Hf O O O Hf O O O O O O O Hf O O Hf O O O Hf O Hf Hf Hf Hf O Hf O Hf Hf O Hf O O O O O Hf O O Hf Hf O O Hf Hf O O O O O O O O O Hf Hf O O O Hf O Hf Hf B O Ba O O B B O B B O O Ba O O O O B O", "tags": "0101000011100001110111100100111111100110000111000101011000111001111011102221111221112111112212221111212212212112212121122121211112111222112111121111111111111111111", "positions_angstrom": [[4.026, 0.804, 6.016], [7.945, 3.992, 11.673], [7.85, 9.579, 5.17], [7.377, 7.111, 9.653], [6.425, 9.243, 5.928], [7.815, 1.216, 8.384], [9.622, 6.257, 5.845], [5.628, 2.714, 8.663], [4.483, 8.185, 10.341], [2.707, 2.535, 10.668], [1.366, 6.665, 8.822], [0.784, 2.546, 5.325], [5.471, 4.987, 5.376], [0.204, 5.222, 5.145], [9.85, 6.064, 7.464], [4.916, 7.616, 8.879], [6.891, 2.067, 9.473], [1.901, 9.534, 8.978], [6.724, 6.075, 7.437], [6.129, 6.527, 8.827], [0.071, 4.468, 9.664], [3.555, 3.759, 10.043], [0.41, 4.34, 11.286], [9.876, 7.841, 5.498], [8.093, 5.905, 5.336], [4.544, 9.788, 10.369], [2.8, 4.302, 5.264], [1.184, 4.244, 7.338], [7.184, 7.083, 11.265], [6.276, 1.137, 10.662], [0.189, 8.324, 10.541], [2.084, 1.722, 9.419], [7.16, 3.403, 12.954], [4.704, 4.009, 8.95], [5.558, 5.215, 9.576], [3.598, 0.368, 7.549], [8.024, 10.09, 8.293], [1.548, 8.073, 9.66], [5.566, 7.547, 11.452], [4.524, 2.376, 5.86], [1.084, 0.961, 5.628], [5.212, 10.276, 5.544], [9.383, 9.387, 5.74], [9.343, 9.092, 11.036], [9.521, 3.773, 11.878], [3.723, 1.565, 11.47], [1.238, 4.073, 5.726], [2.177, 0.593, 8.338], [4.113, 4.438, 7.517], [5.183, 10.41, 12.801], [6.049, 7.687, 5.529], [2.914, 7.786, 10.64], [2.629, 0.649, 5.148], [8.462, 9.659, 9.788], [5.521, 9.955, 14.298], [6.734, 9.429, 7.53], [9.28, 9.691, 7.345], [1.032, 0.646, 7.216], [7.629, 3.281, 10.234], [1.502, 3.114, 11.524], [7.064, 3.062, 15.875], [10.432, 10.447, 5.047], [4.257, 4.004, 5.959], [7.083, 9.653, 14.371], [7.495, 5.58, 11.725], [8.404, 9.296, 15.216], [9.657, 9.665, 14.279], [0.467, 5.274, 8.358], [4.95, 0.513, 11.337], [8.287, 8.124, 11.848], [1.707, 1.479, 17.719], [6.55, 6.152, 5.843], [5.396, 9.786, 23.141], [7.862, 8.367, 21.799], [2.846, 9.91, 23.255], [9.215, 3.18, 18.335], [8.414, 7.822, 15.81], [0.066, 1.121, 21.206], [2.458, 3.033, 16.952], [10.369, 9.937, 23.298], [9.698, 1.363, 22.945], [1.187, 4.566, 17.459], [0.04, 8.139, 21.157], [6.353, 1.06, 17.284], [9.465, 4.7, 22.812], [1.517, 8.176, 14.825], [9.844, 2.107, 15.632], [9.489, 6.381, 18.779], [3.407, 6.283, 16.002], [0.065, 4.844, 21.125], [2.957, 6.567, 23.182], [7.886, 4.515, 21.628], [5.327, 1.251, 19.063], [0.461, 3.026, 23.091], [8.33, 6.393, 23.272], [6.617, 9.971, 21.572], [8.437, 10.334, 16.489], [3.652, 4.364, 18.143], [5.254, 5.098, 21.107], [5.227, 6.963, 15.843], [5.425, 1.311, 21.336], [5.262, 8.561, 18.982], [4.101, 8.249, 22.693], [1.791, 3.022, 21.566], [7.883, 6.874, 17.597], [2.614, 8.276, 21.279], [1.502, 9.973, 21.648], [5.913, 5.91, 14.381], [4.153, 1.063, 22.945], [0.317, 1.087, 19.064], [1.42, 6.513, 19.482], [9.523, 8.042, 22.85], [0.27, 6.452, 23.154], [5.31, 8.332, 21.033], [2.691, 4.814, 21.338], [6.219, 5.62, 17.168], [5.678, 1.753, 23.953], [5.438, 5.001, 18.994], [1.111, 2.961, 19.672], [8.548, 2.972, 23.654], [6.827, 6.341, 21.755], [10.383, 4.574, 19.016], [7.936, 0.883, 22.224], [9.837, 10.317, 12.004], [4.22, 4.95, 22.847], [7.312, 4.513, 14.596], [6.175, 8.195, 17.249], [4.164, 6.877, 18.756], [6.812, 6.567, 19.561], [3.377, 3.027, 23.016], [1.222, 9.864, 19.659], [8.724, 8.724, 18.401], [1.669, 2.473, 15.19], [5.449, 6.779, 23.129], [2.631, 1.158, 21.424], [1.584, 6.477, 21.584], [8.332, 2.024, 16.917], [8.892, 0.687, 18.574], [5.909, 4.306, 23.633], [5.984, 3.119, 19.203], [2.581, 6.091, 17.837], [4.117, 10.113, 18.581], [0.161, 8.17, 18.878], [6.738, 2.82, 22.714], [9.095, 9.98, 17.749], [0.978, 5.661, 11.897], [2.71, 6.568, 13.175], [8.744, 5.383, 16.378], [9.108, 5.211, 14.118], [0.442, 1.924, 14.843], [0.964, 7.371, 15.708], [0.405, 1.094, 13.725], [10.1, 0.044, 13.332], [5.299, 1.324, 16.437], [6.51, 10.193, 19.591], [5.067, 0.726, 15.235], [2.445, 10.054, 16.146], [4.656, 8.68, 14.798], [0.333, 6.21, 15.357], [1.197, 7.574, 17.13], [0.042, 9.886, 17.578], [9.58, 5.65, 15.299], [4.27, 1.999, 17.044]]}, "structure_after_r2SCAN": {"cell_angstrom": [10.5, 10.5, 29.0], "elements": "Si Si O O Si O Si O Si Si O O O O O O Si O O Si O O Si O O O O O Si O O O O Si O O Si Si O O Si O Si Si O O Si Si O O O O O O Si O O O O O O O Si O O Si O Si Si O O Si O O O O O O Hf O Hf O O O Hf O O O O O O O Hf O O Hf O O O Hf O Hf Hf Hf Hf O Hf O Hf Hf O Hf O O O O O Hf O O Hf Hf O O Hf Hf O O O O O O O O O Hf Hf O O O Hf O Hf Hf B O Ba O O B B O B B O O Ba O O O O B O", "tags": "0101000011100001110111100100111111100110000111000101011000111001111011102221111221112111112212221111212212212112212121122121211112111222112111121111111111111111111", "positions_angstrom": [[4.026, 0.804, 6.016], [7.927, 3.961, 11.681], [7.85, 9.579, 5.17], [7.385, 7.067, 9.664], [6.425, 9.243, 5.928], [7.815, 1.216, 8.384], [9.622, 6.257, 5.845], [5.628, 2.714, 8.663], [4.476, 8.167, 10.343], [2.694, 2.545, 10.654], [1.371, 6.656, 8.819], [0.784, 2.546, 5.325], [5.471, 4.987, 5.376], [0.204, 5.222, 5.145], [9.85, 6.064, 7.464], [4.92, 7.604, 8.884], [6.882, 2.054, 9.474], [1.902, 9.528, 8.978], [6.724, 6.075, 7.437], [6.13, 6.511, 8.831], [0.071, 4.448, 9.653], [3.532, 3.765, 10.018], [0.382, 4.329, 11.275], [9.876, 7.841, 5.498], [8.093, 5.905, 5.336], [4.523, 9.769, 10.369], [2.8, 4.302, 5.264], [1.184, 4.244, 7.338], [7.175, 7.048, 11.272], [6.269, 1.106, 10.656], [0.178, 8.31, 10.522], [2.06, 1.723, 9.418], [7.128, 3.336, 12.939], [4.701, 4.005, 8.946], [5.557, 5.203, 9.581], [3.598, 0.368, 7.549], [8.024, 10.09, 8.293], [1.545, 8.067, 9.652], [5.565, 7.536, 11.449], [4.524, 2.376, 5.86], [1.084, 0.961, 5.628], [5.212, 10.276, 5.544], [9.383, 9.387, 5.74], [9.326, 9.056, 11.031], [9.505, 3.74, 11.868], [3.724, 1.577, 11.438], [1.238, 4.073, 5.726], [2.177, 0.593, 8.338], [4.113, 4.438, 7.517], [5.105, 10.408, 12.807], [6.049, 7.687, 5.529], [2.904, 7.769, 10.642], [2.629, 0.649, 5.148], [8.448, 9.642, 9.791], [5.412, 9.905, 14.295], [6.734, 9.429, 7.53], [9.28, 9.691, 7.345], [1.032, 0.646, 7.216], [7.611, 3.269, 10.236], [1.507, 3.133, 11.534], [6.963, 2.946, 15.885], [10.432, 10.447, 5.047], [4.257, 4.004, 5.959], [6.981, 9.641, 14.374], [7.47, 5.548, 11.759], [8.273, 9.21, 15.23], [9.53, 9.552, 14.293], [0.467, 5.274, 8.358], [4.929, 0.501, 11.326], [8.282, 8.083, 11.848], [1.509, 1.378, 17.758], [6.55, 6.152, 5.843], [5.217, 9.696, 23.207], [7.683, 8.277, 21.865], [2.668, 9.82, 23.321], [9.154, 3.014, 18.386], [8.209, 7.73, 15.817], [-0.108, 1.074, 21.269], [2.294, 2.927, 17.026], [10.19, 9.848, 23.364], [9.519, 1.273, 23.011], [1.05, 4.489, 17.511], [-0.143, 8.032, 21.221], [6.208, 0.977, 17.335], [9.286, 4.611, 22.878], [1.363, 8.149, 14.906], [9.729, 2.015, 15.67], [9.324, 6.273, 18.843], [3.283, 6.304, 16.064], [-0.104, 4.735, 21.188], [2.779, 6.477, 23.248], [7.707, 4.425, 21.694], [5.171, 1.133, 19.122], [0.283, 2.936, 23.157], [8.152, 6.303, 23.338], [6.439, 9.881, 21.638], [8.308, 10.233, 16.517], [3.523, 4.289, 18.143], [5.088, 4.989, 21.168], [5.124, 6.883, 15.846], [5.247, 1.221, 21.402], [5.132, 8.433, 19.054], [3.922, 8.159, 22.759], [1.612, 2.932, 21.632], [7.743, 6.775, 17.635], [2.435, 8.187, 21.345], [1.324, 9.883, 21.714], [5.798, 5.767, 14.422], [3.974, 0.973, 23.012], [0.117, 1.025, 19.117], [1.253, 6.409, 19.534], [9.344, 7.952, 22.916], [0.092, 6.363, 23.22], [5.136, 8.242, 21.109], [2.512, 4.725, 21.404], [6.068, 5.533, 17.223], [5.5, 1.664, 24.019], [5.278, 4.909, 19.041], [1.011, 2.883, 19.71], [8.37, 2.883, 23.72], [6.648, 6.252, 21.821], [10.256, 4.478, 19.07], [7.758, 0.793, 22.29], [9.814, 10.246, 12.04], [4.042, 4.86, 22.913], [7.228, 4.395, 14.611], [6.001, 8.093, 17.295], [3.985, 6.773, 18.878], [6.638, 6.502, 19.616], [3.198, 2.937, 23.082], [1.027, 9.789, 19.738], [8.557, 8.611, 18.429], [1.551, 2.417, 15.247], [5.271, 6.689, 23.195], [2.452, 1.068, 21.49], [1.406, 6.387, 21.65], [8.209, 1.897, 16.942], [8.701, 0.57, 18.626], [5.73, 4.216, 23.699], [5.799, 3.016, 19.256], [2.44, 6.014, 17.886], [3.972, 9.982, 18.646], [-0.005, 8.079, 18.952], [6.559, 2.73, 22.78], [8.934, 9.875, 17.798], [0.898, 5.676, 11.877], [2.559, 6.602, 13.217], [8.621, 5.3, 16.426], [9.048, 5.052, 14.176], [0.338, 1.829, 14.9], [0.82, 7.325, 15.78], [0.334, 0.971, 13.808], [10.025, -0.063, 13.38], [5.148, 1.218, 16.495], [6.35, 10.088, 19.652], [4.93, 0.631, 15.282], [2.377, 9.943, 16.285], [4.575, 8.594, 14.757], [0.203, 6.161, 15.413], [1.054, 7.501, 17.2], [-0.122, 9.788, 17.658], [9.478, 5.545, 15.354], [4.092, 1.846, 17.116]]}, "run_times": ["melt and quench of 2 cells with the learned potential PET-MAD, 64 runs (163 atoms): 2,264 to 5,945 s each on 4 vCPUs (AMD EPYC, Intel Xeon).", "r²SCAN relaxation, 128 runs (163 atoms): 100 to 1,123 s each on 16 vCPUs (AMD EPYC, Intel Xeon).", "HSE06 single point, 4 runs (163 atoms): 363 to 443 s each on 16 vCPUs (AMD EPYC)."]}